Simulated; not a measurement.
{"formula": "ZrFeIrAl", "space_group": "F-43m", "property": "dielectric response", "method": {"name": "r²SCAN perturbation theory, at 0 K", "program": "our DFT code", "known_error": "In our tests against measurements, in r²SCAN, electronic permittivities over 5, in transition metals' compounds, were typically 16% too high (12 crystals), and static ones over 40 were from 6 to 130% too high, the largest worst (8, mostly measured at room temperature)."}, "notes": ["In our tests on crystals that have gaps under 1.5 eV and no Pb or Bi, the electronic permittivity was up to 40% off.", "The indices and the reflectance, at normal incidence, hold well below the gap and above the vibrations, and the polarisability is by Clausius and Mossotti's relation.", "The listed frequencies are harmonic, at Γ and transverse, with each degenerate set given once. Stability away from Γ wasn't calculated.", "The static permittivity is for a cell that keeps its shape, so it leaves out any part from a piezoelectric strain.", "The values leave out spin–orbit coupling.", "The remaining notes are on the crystal's structure and ground state.", "r²SCAN puts the magnetic metals Cr, Fe and Co too low in energy beside many of their compounds, so one that has been made can seem unstable, most of all where that element is among its competing phases.", "In an intermetallic compound, boride, carbide or silicide of a transition metal, the gap in r²SCAN can be too wide as well as too narrow."], "caution": "Some of these results are doubtful; see the notes after them.", "values": {"static_permittivity": 44.3, "electronic_permittivity": 30.9, "ionic_permittivity": 13.4, "refractive_index": 5.56, "principal_refractive_indices": [5.558, 5.558, 5.558], "birefringence": 0.0, "reflectance_below_the_gap": 0.483, "electronic_polarisability_Å3_per_formula_unit": 12.8, "static_permittivity_tensor": [[44.3, 0, 0], [0, 44.3, 0], [0, 0, 44.3]], "electronic_permittivity_tensor": [[30.9, 0, 0], [0, 30.9, 0], [0, 0, 30.9]], "born_charges_e": [{"site": "Zr", "mean": 5.14}, {"site": "Fe", "mean": -3.67}, {"site": "Ir", "mean": -4.39}, {"site": "Al", "mean": 2.92}], "infrared_active_frequencies_cm-1": [206, 244, 296], "permittivity_that_each_adds": [2.89, 9.12, 1.39], "other_optical_frequencies_cm-1": [], "highest_polar_longitudinal_frequency_cm-1": 311}, "structure": {"cell": {"a": 6.183}, "sites": [["Zr", "4a", 0, 0, 0], ["Fe", "4c", 0.25, 0.25, 0.25], ["Ir", "4d", 0.75, 0.75, 0.75], ["Al", "4b", 0.5, 0.5, 0.5]], "relaxed_in": "r²SCAN", "starting_structure": "a calculated one from the Open Quantum Materials Database"}, "ground_state": {"method": "r²SCAN", "program": "our DFT code", "energy_above_hull_meV_per_atom": 122, "magnetic_order": "none"}, "repeats": [{"of": "the dielectric response", "report": ["The electronic permittivity wasn't repeated. In r²SCAN the least direct gap is only 0.61 eV, and under 1 eV VASP's response needs more k-points than we give it time for. The repeat of the ions' part gave nothing.", "The Born charges weren't repeated either, so only the lowest and highest transverse frequencies count as repeated.", "VASP calculated the vibrations at Γ from displacements in r²SCAN, for the crystal as our DFT code relaxed it.", "Optical vibrations at Γ in cm⁻¹, each with the element that has the largest share of its kinetic energy: 206 (×3, 47% Ir), 244 (×3, 60% Fe), 296 (×3, 85% Al). In a polar crystal these are the transverse frequencies."], "run_times": {"this_calculation": ["Our DFT code, r²SCAN DFPT Γ-point phonons with their ground state (4 atoms, 9×9×9 k-mesh): 24 s on 4 vCPUs (Intel Xeon)."]}}], "notes_on_the_results": {"notes": ["The k-mesh may be coarse for the vibrations. It wasn't refined further, since a small error in their forces would change the static permittivity by under 4%.", "The least direct gap is only 0.61 eV in r²SCAN, whose gaps are usually too narrow, so the electronic permittivity and the figures that grow with it may be too large. In our tests r²SCAN's ε∞ was 7% above measurement in GaAs, but 29% in Cu₂O, whose band edge has d states.", "Of the 13.4 that the ions add to the mean permittivity, 9.12 comes from the vibration at 244 cm⁻¹ (kinetic energy 61% Fe and 37% Zr), 2.89 from that at 206 cm⁻¹ (47% Ir, 24% Zr and 23% Fe) and 1.39 from that at 296 cm⁻¹ (85% Al and 14% Zr). The polar vibrations' mean frequency, weighted by what each adds and taken over inverse squares, is 238 cm⁻¹.", "The lowest optical vibration's kinetic energy is 47% Ir, 24% Zr and 23% Fe, and the highest one's 85% Al and 14% Zr."]}, "run_times": {"this_property": ["Our DFT code, r²SCAN DFPT Γ-point phonons, permittivity and Born charges with their ground state (4 atoms, 9×9×9 k-mesh, 12×12×12 k-mesh for the density and further k-points of its own for the field's response): 72 s on 4 vCPUs (Intel Xeon)."]}}